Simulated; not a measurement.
{"formula": "Cu10Mn2Sb4S13", "space_group": "I-42m", "property": "electric field gradients and quadrupole couplings", "method": {"name": "r²SCAN", "program": "dft", "known_error": "In our tests on 74 crystals, none a known magnet or with a U, 83 quadrupole couplings lay typically 10% from the measured ones, but small ones can be far off, and in four salts with nearly degenerate d orbitals Fe's Mössbauer splittings were mostly 1.6 to 3 times too large."}, "notes": ["The gradients are for atoms at rest. Vzz is the tensor's principal value of largest size. A coupling is the size of eQVzz/h, for the isotope's tabulated quadrupole moment Q (Stone, IAEA, INDC(NDS)-0833, 2021). A site's number counts its element's sites in the structure's order.", "Spin–orbit coupling is left out, which can move the gradients at and beside Sb. In our tests it moved some heavy elements' by next to nothing, and Bi's in Bi₂Se₃ by over half.", "The gradients are those of the magnetic state, whose order, uneven filling of the orbitals or slight distortion can give a site a gradient or an asymmetry that the structure's symmetry forbids. Where it makes a site's atoms differ, the largest is given. An NQR line leaves out the hyperfine field of that order, which would split it.", "The remaining notes are on the crystal's structure and ground state.", "r²SCAN can choose the wrong magnetic order, or give one to a crystal that really has none."], "caution": "The crystal's structure or ground state is in some doubt; see the notes after the results.", "values": {"sites": {"Cu1": {"Vzz_1e21_V_per_m2": 0.033, "asymmetry": 0.0, "Vzz_axis": "along c", "isotope": "63Cu", "quadrupole_coupling_size_MHz": 0.175, "highest_NQR_line_MHz": 0.087}, "Cu2": {"Vzz_1e21_V_per_m2": 7.75, "asymmetry": 0.51, "Vzz_axis": "at 88° to its shortest bond (to S)", "isotope": "63Cu", "quadrupole_coupling_size_MHz": 41.2, "highest_NQR_line_MHz": 21.5}, "Cu3": {"Vzz_1e21_V_per_m2": -0.97, "asymmetry": 0.35, "Vzz_axis": "at 37° to its shortest bond (to S)", "isotope": "63Cu", "quadrupole_coupling_size_MHz": 5.17, "highest_NQR_line_MHz": 2.64}, "Mn": {"Vzz_1e21_V_per_m2": 8.85, "asymmetry": 0.11, "isotope": "55Mn", "quadrupole_coupling_size_MHz": 70.6, "highest_NQR_line_MHz": 21.1}, "Sb": {"Vzz_1e21_V_per_m2": -25.4, "asymmetry": 0.27, "isotope": "121Sb", "quadrupole_coupling_size_MHz": 333, "highest_NQR_line_MHz": 98.6}, "S1": {"Vzz_1e21_V_per_m2": -1.92, "asymmetry": 0.0, "isotope": "33S", "quadrupole_coupling_size_MHz": 3.22, "highest_NQR_line_MHz": 1.61}, "S2": {"Vzz_1e21_V_per_m2": 10.2, "asymmetry": 0.12, "isotope": "33S", "quadrupole_coupling_size_MHz": 17.2, "highest_NQR_line_MHz": 8.62}, "S3": {"Vzz_1e21_V_per_m2": 10.7, "asymmetry": 0.19, "isotope": "33S", "quadrupole_coupling_size_MHz": 18.0, "highest_NQR_line_MHz": 9.05}}}, "structure": {"cell": {"a": 10.282, "c": 10.609}, "sites": [["Cu", "4d", 0, 0.5, 0.25], ["Cu", "8f", 0.2226, 0, 0], ["Cu", "8g", 0.2558, 0, 0.5], ["Mn", "4e", 0, 0, 0.2252], ["Sb", "8i", 0.228, 0.228, 0.2394], ["S", "2a", 0, 0, 0], ["S", "8i", 0.1218, 0.1218, 0.6281], ["S", "16j", 0.1125, 0.3642, 0.8836]], "relaxed_in": "r²SCAN", "starting_structure": "a calculated one from the Materials Project"}, "ground_state": {"method": "r²SCAN", "program": "dft", "energy_above_hull_meV_per_atom": 47, "magnetic_order": "antiferromagnetic"}, "notes_on_the_results": {"notes": ["By Löwdin's projections, Cu1's d orbitals hold 9.80 electrons, and dxy + dx²−y² − (dxz + dyz)/2 − dz² is +0.02, with z along the axis of Vzz; Cu2's d orbitals hold 9.79 electrons, and dxy + dx²−y² − (dxz + dyz)/2 − dz² is −0.05, with z along the axis of Vzz; Cu3's d orbitals hold 9.79 electrons, and dxy + dx²−y² − (dxz + dyz)/2 − dz² is −0.01, with z along the axis of Vzz. These counts move charge from anions to cations, so they compare only between sites with like neighbours, and to about 0.03 electron. A positive imbalance makes Vzz more positive, but uneven p orbitals, which aren't counted, often outweigh it.", "The remaining notes are on the crystal's structure and ground state.", "Without a U, the gap in r²SCAN of a compound with moments on an open d shell can be several times too narrow."]}, "run_times": {"this_property": ["r²SCAN single point with electric field gradients (29 atoms, 72 k-points, spin-polarised): 84 s on 16 vCPUs (AMD EPYC).", "r²SCAN single point (29 atoms, 72 k-points, spin-polarised): 2.3 min on 16 vCPUs (AMD EPYC).", "Together these used 59 vCPU-minutes."]}}